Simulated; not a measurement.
{"formula": "LaAg6In6", "space_group": "Immm", "property": "orbital make-up of the electronic states", "method": {"name": "r²SCAN, with Löwdin's projections of the states", "program": "our DFT code", "known_error": "In our tests on 61 crystals, our DFT code and VASP agreed within 0.05 eV on a centre and 1 point on a share nine times in ten, but another choice of orbitals often changes a share by 10 to 60% of itself, and typically moves a centre by 0.1 eV, or by 0.3 for an early metal's d and 0.7 for a metal's p."}, "notes": ["Our DFT code projects the states on free atoms' orbitals, made orthogonal by Löwdin's method, and our own script averages over energy, so counts and shares are approximate.", "A shell's centre is the mean energy of the middle 80% of its filled states, over all its element's atoms, and its marks are the means around their 10% and 90% points. Its count includes its share of the bonds, so a formally empty shell has one too.", "Energies are from the Fermi level, and states are counted down to −12 eV, or −17 for La 5d, In 5s and In 5p. A shell may have gaps between its marks, so its centre is a mean and needn't be a level. Weight in a distant band can pull a mark far out, and the centre too.", "Densities of states are of both spins, and are converged to about 5%, except beside narrow peaks and in dips. Those at the Fermi level are averaged over about 0.1 eV, so beside a steep edge they take in its tail.", "The rest of the states lies in shells that aren't named, such as most elements' outer s, or in no orbital, as between the atoms. Most metals' empty p shells aren't projected on, so their neighbours' counts and shares take in part of that weight.", "The d shell of La is wide enough to take in part of the neighbours' states, so its weight in the filled states and at the Fermi level can be too high.", "The f shell of La is empty in the free atom, so its count is mixed in from other states, and its weight in the filled states and at the Fermi level depends much on the projection.", "These states are calculated without spin–orbit coupling, which would split In 5p."], "values": {"filled_shells": {"La 5d": {"electrons_per_atom": 2.4, "centre_eV": -2.07, "lower_mark_eV": -6.2, "upper_mark_eV": -0.3}, "La 4f": {"electrons_per_atom": 0.1, "centre_eV": -1.52, "lower_mark_eV": -5.2, "upper_mark_eV": -0.1}, "Ag 4d": {"electrons_per_atom": 9.8, "centre_eV": -5.23, "lower_mark_eV": -6.3, "upper_mark_eV": -4.1}, "In 5s": {"electrons_per_atom": 1.2, "centre_eV": -5.61, "lower_mark_eV": -8.5, "upper_mark_eV": -1.7}, "In 5p": {"electrons_per_atom": 2.2, "centre_eV": -3.13, "lower_mark_eV": -7.1, "upper_mark_eV": -0.6}}, "states_at_the_fermi_level_per_eV_per_atom": 0.26, "mean_states_per_eV_per_atom_in_ranges_from_the_fermi_level": {"−1.5 to 0 eV": 0.39, "−0.3 to 0 eV": 0.29, "0 to 0.3 eV": 0.28, "0 to 1.5 eV": 0.35}, "shares_at_the_fermi_level_percent": {"In 5p": 49, "La 5d": 18, "In 5s": 11, "Ag 4d": 7, "La 4f": 3, "the rest": 12}, "states_at_the_fermi_level_per_eV_per_atom_of_its_element": {"La 5d": 0.63, "La 4f": 0.095, "Ag 4d": 0.041, "In 5s": 0.061, "In 5p": 0.28}}, "structure": {"cell": {"a": 5.801, "b": 9.691, "c": 9.841}, "sites": [["La", "2a", 0, 0, 0], ["Ag", "4h", 0, 0.2696, 0.5], ["Ag", "8k", 0.25, 0.25, 0.25], ["In", "4g", 0, 0.3463, 0], ["In", "4i", 0, 0, 0.3469], ["In", "4j", 0.5, 0, 0.1929]], "relaxed_in": "r²SCAN", "starting_structure": "a calculated one from the Alexandria database"}, "ground_state": {"method": "r²SCAN", "program": "our DFT code", "energy_above_hull_meV_per_atom": 0, "magnetic_order": "none"}, "notes_on_the_results": {"notes": ["Within 1.5 eV of the Fermi level the density of states, per eV and atom and averaged over about 0.1 eV, is highest (0.70) at the upper end of that range. Within 1.5 eV of the Fermi level it is lowest (0.26) at the Fermi level."]}, "run_times": {"this_property": ["Our DFT code, r²SCAN single point with density of states (13 atoms, 7×7×7 k-mesh, 13×13×13 k-mesh for the density of states): 76 s on 16 vCPUs (AMD EPYC)."]}}